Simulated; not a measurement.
{"formula": "ZnBe2Se3", "space_group": "Cc", "property": "pair of antisites", "of": {"defect": "Be and Zn on each other's sites", "charge": 0}, "method": {"name": "r²SCAN supercell, relaxed in a fixed cell", "program": "dft", "known_error": "It wasn't checked against measurement; in our tests larger cells changed it by up to 0.52 eV, and may change it by more where the two atoms aren't neighbours or leave their sites."}, "notes": ["Two nearby atoms of unlike elements, from among Be and Zn, were exchanged in a supercell of 60 atoms that repeats every 10.6 Å, and all atoms were relaxed in the fixed cell.", "Only the neutral defect was calculated, though in a crystal with a gap a charged one may cost less.", "An element's sites are numbered in the order in which the structure lists them.", "The remaining notes are on the crystal's structure and ground state.", "The gap in r²SCAN is typically 20 to 30% too narrow, by our tests."], "values": {"energy_to_exchange_two_nearby_atoms_eV": 0.07}, "structure": {"cell": {"a": 6.517, "b": 11.322, "c": 6.505, "beta": 109.1}, "sites": [["Zn", "4a", 0, 0.0863, 0], ["Be", "4a", -0.0002, 0.4167, 0.0014], ["Be", "4a", 0.002, 0.2543, 0.502], ["Se", "4a", 0.1047, 0.4183, 0.3682], ["Se", "4a", 0.1349, 0.2621, 0.8701], ["Se", "4a", 0.1394, 0.0951, 0.3934]], "relaxed_in": "r²SCAN", "starting_structure": "a calculated one from the Alexandria database"}, "ground_state": {"method": "r²SCAN", "program": "dft", "energy_above_hull_meV_per_atom": 14, "magnetic_order": "none"}, "notes_on_the_results": {"notes": ["The cheapest pair is Be2–Zn (3.86 Å), whose exchange takes 0.07 eV.", "The mean distance to the atoms that were nearest to each site goes from 2.25 to 2.42 Å with Zn on Be2's site (4 Se) and from 2.43 to 2.26 Å with Be on Zn's site (4 Se).", "The crystal's gap in r²SCAN is 3.12 eV, and the swap leaves no level deep in it, and no free electrons or holes.", "A learned potential (PET-OMat) gave DFT its first guesses, and found no other low minimum by pushing the atoms around this pair, leaving aside any in which it goes back. Also relaxed: Be2–Zn (3.72 Å), 0.04 eV higher; Be2–Zn (3.76 Å), 0.05 eV higher; Be2–Zn (3.78 Å), 0.05 eV higher; Be2–Zn (3.73 Å), 0.05 eV higher; Be1–Zn (3.74 Å), 0.05 eV higher; Be1–Zn (3.79 Å), 0.06 eV higher; Be1–Zn (3.77 Å), 0.07 eV higher."]}, "run_times": {"this_property": ["The learned potential PET-OMat, relaxations of a supercell with an antisite pair (60 atoms, 8 defect positions): 25 s on 16 vCPUs (AMD EPYC).", "r²SCAN relaxation in a fixed cell, 9 runs (60 atoms, 6 k-points, 4 steps): 18 to 37 s each on 16 vCPUs (Intel Xeon), summing to 3.7 min.", "r²SCAN single point, 24 runs (60 atoms): from 24 s (6 k-points, spin-polarised) to 57 s (18 k-points) on 16 vCPUs, summing to 14 min.", "r²SCAN single point, 2 runs (12 atoms): 8 s (30 k-points) and 16 s (90 k-points) on 4 vCPUs (Intel Xeon).", "Together these used 4.9 vCPU-hours.", "Its runs, timed or not, include those on the perfect crystal."]}}